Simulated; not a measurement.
{"molecule": "Al(NCO)3", "what": "The cross section and rate for the ionisation of tris(isocyanato)aluminium by electrons, with its polarisability, in the gas", "formula": "C3AlN3O3", "ligands": {"NCO": "isocyanato"}, "about": "Each species is calculated as one molecule in vacuum, in its lowest form found. Molecules are chosen to fill series, and some have never been made.", "series": ["The ions of M(NCO)3, in the gas", "The ions of AlX3, in the gas", "The ions of AlH₃₋ₙ(NCO)ₙ, in the gas", "The ions of AlMe₃₋ₙ(NCO)ₙ, in the gas", "The ions of AlCl₃₋ₙ(NCO)ₙ, in the gas", "The ions of Al(NCO)ₙ, in the gas"], "method": {"structure": "The lowest form found of the neutral, a singlet, from starts that the learned potential OrbMol-v2 proposed. It was relaxed in ωB97X-D3(BJ), in PySCF.", "cross_section": "The binary-encounter-Bethe (BEB) model of Kim and Rudd (Phys. Rev. A 50, 3954), a formula with no fitted constant, on the binding and kinetic energies of Hartree–Fock orbitals from PySCF 2.15.1. Those are in def2-TZVP. The level with the largest share (100%) of the orbital that ωB97X-D3(BJ)'s ion lacks is moved to ωB97M-V's vertical ionisation energy, as is any that lies above that, and the others keep Hartree–Fock's energies, which are often too deep. The rates depend strongly on those levels, so they're rougher than the peak. It's the total over all the ions that a collision gives, but leaves out excitation followed by autoionisation. Orbitals of like energies are listed together. Atoms beyond Ne have that basis uncontracted, and SBKJC core potentials, after Huo and Kim (Chem. Phys. Lett. 319, 576). Ionisation from those cores is left out.", "on_G₀W₀'s_levels": "The same sum, on ωB97X-D3(BJ)'s orbitals in that basis, with their binding energies from PySCF's G₀W₀ (density-fitted, by analytic continuation), and with no level moved. Each estimates a band of the photoelectron spectrum, without spin–orbit coupling, though beyond about 20 eV a real band often breaks up into satellites. Levels that DFT puts deeper than 40 eV only keep DFT's energies, and are marked so. A level's make-up is Löwdin's, in the free atoms' orbitals.", "dipole_and_polarisability": "ωB97M-V without its VV10 term, in PySCF, with all electrons in x2c-TZVPPall and diffuse functions. The polarisability is the electronic part alone, from the dipole in small static fields."}, "checks_against_measurements": ["On 13 measured peak cross sections of main-group molecules (etchants, CO2 and halides of Si, Ga, Ge and Sn), BEB on Hartree–Fock's levels is off by a mean of 1.54 Å² (20.6%), and it misses the limits that were set beforehand (20% in values, 50% in their differences, and 85% of those with the right sign). Its mean signed error is -9.8%, and its largest is 3.71 Å². Its differences between related molecules are 38% off, and 10 of the 11 that are clearly not zero have the right sign. On those 13, BEB on G₀W₀'s levels is off by 22.7%, and misses the limits too. On 7 more (alcohols, oxides of nitrogen and C2H2), which are too few to judge, the two are off by 12.5% and 20.6%, or 16.1% and 19.5% with a rough value for SiMe4.", "The rates, and the cross sections away from the peak, aren't checked.", "On 240 measured photoelectron bands up to 20 eV, of 50 small closed-shell molecules with no metal (matched in order), G₀W₀ is off by a mean of 0.24 eV (1.6%) and at most 1.0 eV, which passes the limit of 3% that was set beforehand. On 58 measured first bands of closed shells, many with heavy atoms, G₀W₀ is off by a mean of 0.15 eV (1.3%) and at most 0.5 eV, which passes the limit of 3% that was set beforehand. Radicals' aren't checked.", "On 16 measured polarisabilities (of hydrides, halides, three metallocenes and OsO4), ωB97M-V is off by a mean of 0.31 Å³ (3.6%), which passes the limit of 6% that was set beforehand, as do its trends. It had no case like this one, so this counts as unchecked."], "vertical_ionisation_energy_eV": {"ωB97M-V": 11.13, "PBE0-D3(BJ)": 10.55, "r²SCAN-D4": 10.11, "B2GP-PLYP-D3(BJ)": 10.91, "CCSD(T)": 11.25}, "Hartree–Fock_orbitals_[binding_eV,kinetic_eV,electrons]": [[12.2, 52.0, 2, "moved to the ionisation energy"], [12.6, 49.9, 4], [13.1, 48.5, 6], [18.0, 46.4, 12], [19.5, 59.3, 4], [20.0, 68.3, 2], [20.9, 62.5, 4], [22.5, 44.7, 2], [34.2, 59.4, 6], [40.2, 75.1, 6], [310.6, 435.9, 6], [424.2, 601.7, 6], [561.1, 794.4, 6]], "BEB_cross_section_Å²": {"12 eV": 0.0643, "15 eV": 0.895, "20 eV": 2.88, "30 eV": 7.28, "50 eV": 11.7, "70 eV": 13.3, "100 eV": 13.6, "200 eV": 11.7, "500 eV": 7.28, "1000 eV": 4.52}, "its_peak": {"eV": 94, "Å²": 13.7}, "BEB_rate_coefficient_for_Maxwellian_electrons_m³_per_s": {"kT = 2 eV": {"value": 1.2e-16, "with_the_methods'_highest_and_lowest_ionisation_energies": [1.1e-16, 1.5e-16]}, "kT = 3 eV": {"value": 1.3e-15, "with_the_methods'_highest_and_lowest_ionisation_energies": [1.3e-15, 1.5e-15]}, "kT = 5 eV": {"value": 1.1e-14, "with_the_methods'_highest_and_lowest_ionisation_energies": [1.1e-14, 1.2e-14]}, "kT = 10 eV": {"value": 7.1e-14, "with_the_methods'_highest_and_lowest_ionisation_energies": [7e-14, 7.3e-14]}}, "on_G₀W₀'s_levels": {"G₀W₀_levels_[binding_eV,kinetic_eV,electrons,make-up]": [[11.4, 55.4, 2, "59% N 2p, 38% O 2p"], [11.8, 53.2, 4, "59% N 2p, 39% O 2p"], [12.1, 52.3, 4, "57% N 2p, 39% O 2p"], [12.4, 49.1, 2, "51% N 2p, 39% O 2p"], [16.4, 46.1, 12, "40% O 2p, 38% C 2p"], [17.3, 64.0, 4, "50% O 2p, 24% N 2p"], [17.6, 71.0, 2, "67% O 2p, 21% O 2s"], [18.5, 59.5, 4, "41% N 2p"], [20.1, 42.5, 2, "60% N 2p"], [29.3, 60.9, 6, "46% N 2s, 27% C 2p"], [34.3, 76.3, 6, "55% O 2s"], [283.7, 435.2, 6, "99% C 1s", "DFT's"], [392.8, 601.2, 6, "99% N 1s", "DFT's"], [524.5, 793.7, 6, "100% O 1s", "DFT's"]], "BEB_cross_section_Å²": {"12 eV": 0.0649, "15 eV": 1.21, "20 eV": 3.9, "30 eV": 8.87, "50 eV": 13.7, "70 eV": 15.3, "100 eV": 15.6, "200 eV": 13.2, "500 eV": 8.14, "1000 eV": 5.04}, "its_peak": {"eV": 90, "Å²": 15.6}, "BEB_rate_coefficient_for_Maxwellian_electrons_m³_per_s": {"kT = 2 eV": 1.6e-16, "kT = 3 eV": 1.7e-15, "kT = 5 eV": 1.4e-14, "kT = 10 eV": 8.7e-14}, "agreement": "Its first level, at 11.41 eV, is 3% above ωB97M-V's vertical ionisation energy. Its peak is 15% above that on Hartree–Fock's levels, and its rate at kT = 3 eV is 35% above theirs."}, "in_ωB97M-V": {"dipole_moment_D": 0.02, "mean_polarisability_Å³": 12.6}, "atoms_in_ωB97X-D3(BJ)_Å": "Al 0.000 0.000 0.000; O 3.087 0.307 -2.696; C 2.213 0.217 -1.932; N 1.313 0.125 -1.147; O 0.797 -1.123 3.873; C 0.563 -0.809 2.776; N 0.321 -0.486 1.649; O -3.848 0.860 -1.163; C -2.757 0.615 -0.836; N -1.635 0.364 -0.500", "run_times": ["ωB97X-D3(BJ) relaxations of a neutral species, with its vibrations, and its single points in four functionals and with spin–orbit coupling, and its ions at that structure, its Hartree–Fock orbitals and its dipole in small fields, in PySCF (10 atoms): 938 s on 8 vCPUs (AMD EPYC).", "ωB97X-D3(BJ) single points of a neutral and its cation, with the neutral's Hartree–Fock orbitals and G0W0 levels, in PySCF (10 atoms): 85 s on 8 vCPUs (Intel Xeon)."]}